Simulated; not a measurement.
{"formula": "C6H5AlO6P2", "space_group": "P2_1/c", "property": "orbital make-up of the electronic states", "method": {"name": "r²SCAN+rVV10, with Löwdin's projections of the states", "program": "our DFT code", "known_error": "In our tests on 61 crystals, our DFT code and VASP agreed within 0.05 eV on a centre and 1 point on a share nine times in ten, but another choice of orbitals often changes a share by 10 to 60% of itself, and typically moves a centre by 0.1 eV, or by 0.3 for an early metal's d and 0.7 for a metal's p."}, "notes": ["Our DFT code projects the states on free atoms' orbitals, made orthogonal by Löwdin's method, and our own script averages over energy, so counts and shares are approximate.", "A shell's centre is the mean energy of the middle 80% of its filled states, over all its element's atoms, and its marks are the means around their 10% and 90% points. Its count includes its share of the bonds, so a formally empty shell has one too.", "What a shell has below the lowest energy that is counted, as in the 2s bands of N, O and F, is left out, so its count can be short.", "Energies are from the valence-band top, and states are counted down to −12 eV. A shell may have gaps between its marks, so its centre is a mean and needn't be a level. Weight in a distant band can pull a mark far out, and the centre too.", "The shares of the highest filled and the lowest empty state are means over any states that are degenerate with them. Those within 0.3 eV can differ, since a flatter band nearby can outweigh that state.", "The rest of the states lies in shells that aren't named, such as most elements' outer s, or in no orbital, as between the atoms.", "The remaining notes are on the crystal's structure and ground state.", "The gap in r²SCAN+rVV10 is typically 20 to 30% too narrow, by our tests."], "values": {"filled_shells": {"Al 3p": {"electrons_per_atom": 0.7, "centre_eV": -5.29, "lower_mark_eV": -8.1, "upper_mark_eV": -2.2}, "H 1s": {"electrons_per_atom": 0.6, "centre_eV": -5.25, "lower_mark_eV": -9.3, "upper_mark_eV": -2.2}, "C 2p": {"electrons_per_atom": 2.9, "centre_eV": -3.8, "lower_mark_eV": -8.8, "upper_mark_eV": -0.2}, "P 3p": {"electrons_per_atom": 1.3, "centre_eV": -5.66, "lower_mark_eV": -8.6, "upper_mark_eV": -2.8}, "O 2p": {"electrons_per_atom": 5.1, "centre_eV": -3.28, "lower_mark_eV": -7.4, "upper_mark_eV": -1.0}}, "shares_within_0.3_eV_of_the_valence_band_top_percent": {"C 2p": 84, "O 2p": 15, "the rest": 1}, "shares_within_0.3_eV_of_the_conduction_band_bottom_percent": {"C 2p": 81, "P 3p": 6, "O 2p": 5, "the rest": 7}, "shares_of_the_highest_filled_state_percent": {"C 2p": 82, "O 2p": 17, "the rest": 1}, "shares_of_the_lowest_empty_state_percent": {"C 2p": 82, "P 3p": 6, "O 2p": 4, "H 1s": 1, "the rest": 7}}, "structure": {"cell": {"a": 9.838, "b": 8.684, "c": 9.923, "beta": 105.18}, "sites": [["Al", "4e", 0.0183, 0.0926, 0.3222], ["H", "4e", 0.1726, 0.7171, 0.5818], ["H", "4e", 0.295, 0.1112, 0.9843], ["H", "4e", 0.3737, 0.5062, 0.2532], ["H", "4e", 0.3769, 0.0089, 0.2564], ["H", "4e", 0.4568, 0.6167, 0.5275], ["C", "4e", 0.3206, 0.1951, 0.6247], ["C", "4e", 0.3674, 0.1968, 0.0428], ["C", "4e", 0.4123, 0.0814, 0.6948], ["C", "4e", 0.3999, 0.6912, 0.8885], ["C", "4e", 0.4482, 0.5795, 0.8112], ["C", "4e", 0.4936, 0.6992, 0.4635], ["P", "4e", 0.1399, 0.2016, 0.6283], ["P", "4e", 0.2181, 0.7007, 0.8873], ["O", "4e", 0.0516, 0.2069, 0.4769], ["O", "4e", 0.1095, 0.0605, 0.7072], ["O", "4e", 0.1151, 0.1496, 0.2009], ["O", "4e", 0.1365, 0.7282, 0.2494], ["O", "4e", 0.1636, 0.5434, 0.9115], ["O", "4e", 0.2176, 0.684, 0.5092]], "relaxed_in": "r²SCAN+rVV10", "starting_structure": "a measured one from the Crystallography Open Database"}, "ground_state": {"method": "r²SCAN+rVV10", "program": "our DFT code", "energy_above_hull_meV_per_atom": 106, "magnetic_order": "none"}, "run_times": {"this_property": ["Our DFT code, r²SCAN+rVV10 single point with density of states (80 atoms, 3×3×3 k-mesh, 252-point k-mesh for the density of states): 3.0 min on 16 vCPUs (AMD EPYC)."]}}